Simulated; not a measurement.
{"formula": "Cr3SeI6Br", "space_group": "P3m1", "property": "magnetic ordering temperature, exchange couplings and magnons", "method": {"name": "r²SCAN+U+rVV10 (U = 1 eV on Cr) fit to collinear orders' energies, with a classical Monte Carlo", "program": "The DFT code and UppASD 6.0.2", "known_error": "On oxides and fluorides with a U it was mostly too low, and came within a quarter of the measured ordering temperature for 7 of 9 in our first test but only 1 of 11 in a second, where it gave 0.1 to 2 times the measured one, and it was far too high for a ferromagnetic iodide."}, "notes": ["These values belong to the calculated collinear order, which may well not be the real one, and another order would have others.", "The couplings are from the energies of collinear orders, with the relaxed crystal held. 13 runs were made, in cells of up to 22 atoms. The k-meshes have 36 to 80 points.", "The Curie–Weiss temperature is much rougher than an ordering temperature, and can have the wrong sign where couplings compete.", "A coupling's neighbours are the number of such pairs that an atom of its first site has, on average.", "With the same couplings, quantum spins S would have mean-field and Curie–Weiss temperatures (S + 1)/S times as large as these classical ones.", "With a U the couplings and magnons may still be too strong. Classical spins order too low, which can hide that in the temperature.", "The values leave out spin–orbit coupling.", "The remaining notes are on the crystal's structure and ground state.", "In our tests on five chlorides and bromides, the gap in r²SCAN with a U was up to 1.5 eV too narrow.", "With spin–orbit coupling a gap in r²SCAN+U+rVV10 is usually too narrow, so it needn't be nearer the real one than the gap without.", "r²SCAN+U+rVV10 can choose the wrong magnetic order, or give one to a crystal that really has none."], "caution": "Some of these results are doubtful; see the notes after them.", "structure": {"cell": {"a": 7.745, "c": 6.482}, "sites": [["Cr", "3d", 0.1627, 0.8373, 0], ["Se", "1a", 0, 0, 0.1936], ["I", "3d", 0.4986, 0.5014, 0.2432], ["I", "3d", 0.8353, 0.1647, 0.7496], ["Br", "1b", "1/3", "2/3", 0.7872]], "relaxed_in": "r²SCAN+U+rVV10 (U = 1 eV on Cr)", "starting_structure": "a calculated one, made by putting other elements into a structure from the Materials Project or the Crystallography Open Database and relaxing it with the learned potential PET-OMat"}, "values": {"curie_temperature_K": 81, "mean_field_temperature_K": 342, "curie_weiss_temperature_K": 342, "model_keeps_the_order": true, "magnon_bandwidth_meV": 88, "mean_spins_with_what_they_induce_μB": {"Cr": 3.0}, "chief_couplings": [{"pair": "Cr–Cr", "distance_Å": 3.78, "neighbours": 2, "J_meV": 35.6}, {"pair": "Cr–Cr", "distance_Å": 3.96, "neighbours": 2, "J_meV": 8.6}]}, "ground_state": {"method": "r²SCAN+U+rVV10", "program": "dft", "energy_above_hull_meV_per_atom": 34, "magnetic_order": "ferromagnetic", "kind_of_order_is_decided_in_this_method": false}, "notes_on_the_results": {"notes": ["They are fitted to E = −Σ J e·e over pairs of unit vectors, so a positive J favours parallel spins. There are 6 couplings, out to 7.6 Å, which take in those of longer bonds. Of the couplings, 4 are too small to tell from none, and taken as none. The fit misses the energies by 1.7 meV per spin, where those energies span 62 meV per spin. So large a misfit could hide weak couplings that matter, so the results are rough.", "All of one atom's couplings add up to: Cr +88.5 meV.", "In the model this order is stable against every small turn, so no spiral, canting or other order lies lower.", "In one direction its order has next to no stiffness, since its layers or chains are hardly coupled or since couplings cancel, and a lone layer or chain of such spins never quite orders. So the Monte Carlo's figure is only an estimate: the temperature at which the order spreads across the finite sample that was simulated, or across one of its layers. Whether and where the real crystal orders would depend on its anisotropy and on quantum fluctuations, which are left out.", "The magnons are from linear spin-wave theory without anisotropy, and some spins twist almost freely, at least in one direction, so no stiffness is given for the long waves.", "The remaining notes are on the crystal's structure and ground state.", "The magnetic order is undecided, since the lowest states are too close to rank with confidence.", "The gap depends on the order: in r²SCAN+U+rVV10 and on the same k-points, another state, with opposed spins and no net moment, has a gap that is 0.19 eV wider."]}, "run_times": {"this_property": ["r²SCAN+U+rVV10 single point, 12 runs (spin-polarised): from 22 s to 61 s (both of those: 22 atoms, 36 k-points) on 16 vCPUs (Intel Xeon), summing to 7.1 min.", "r²SCAN+U+rVV10 single point (11 atoms, 80 k-points, spin-polarised): 43 s on 4 vCPUs (Intel Xeon).", "UppASD, classical Heisenberg Monte Carlo temperature scan with the model's ground state and spin waves (3 spins and 6 couplings per cell, supercells of some thousands of spins): 34 s on 16 vCPUs (AMD EPYC).", "Together these used 2.1 vCPU-hours."]}}